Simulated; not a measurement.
{"material": "amorphous Sb₄₈Te₃₅Se₁₇", "family": "selector and phase-change alloys", "design": {"base": "Sb", "second": "Te", "second_percent": 35, "third": "Se", "third_percent": 17, "fourth": null, "fourth_percent": 0}, "nominal_atomic_percent": {"Sb": 48.0, "Se": 17.0, "Te": 35.0}, "method": "A learned potential (a NEP) cooled 6 melts of about 100 atoms (starting temperature 1200 K) at 0.7 to 2.1 K/ps, under 0.3 GPa, and another, PET-MAD, annealed them. r²SCAN+rVV10 then relaxed each glass's atoms and volume at 0 K. The melts were cooled under a load, which was chosen to bring six trial glasses near their measured densities. So fast a quench leaves more disorder than a real glass has, and the composition may really crystallise or unmix. The cells were relaxed in r²SCAN+rVV10 at one k-point, without spin, first by VASP and then more tightly by our DFT code, which moved a cell's atoms by up to 0.07 Å. The density, the neighbours, the spectrum and HSE06's levels are our DFT code's, of the cells as it left them. The moduli, the formation energy and any dielectric constant are VASP's, of the cells as VASP had left them. A cell counts as relaxed if no force is over 0.15 eV/Å. A learned potential proposes how the ions follow a strain or a field, and directions in which it slides are pinned. That can leave one cell's modulus a fifth too high. The moduli are Voigt's averages, an upper bound. Neighbours are counted within 0.4 Å of the sum of their covalent radii but not across four-membered rings, and their means are over the atoms. The mean bond length averages each kind of bond's median. The formation energy is from the elements' crystals and molecules, whose runs had their own cutoff and k-meshes, with no correction. The electrons' responses are plain r²SCAN's. The spectrum is our DFT code's, of independent electrons on a 2×2×2 mesh, with the empty bands raised by HSE06's shift. Tauc's line is fitted where α is 100,000 to 400,000 per cm. The index is at 1550 nm, from that spectrum alone. The index leaves out the defects' absorption, below the Tauc gap or under 0.25 eV in r²SCAN. From that cut up to the foot of the range of Tauc's fit, or to 0.2 eV above the cut if that is higher, ε₂ is capped by a curve of Tauc's form, (1 − cut/E)², which is scaled to meet the spectrum there, so that ε₂ falls to zero with no step. That shape is a choice. The index's standard error holds the cut and the cap still. A nearly gapless cell's index can be a fifth from the others'. In plain r²SCAN the mean gap of the cells is 0.50 eV at Γ, but 0.30 eV on the spectrum's mesh, so a gap at Γ can overstate a cell's band gap.", "check_against_measurements": {"summary": "Against measurements on chalcogenide films and glasses, this method's mean error, and its root-mean-square error in a change, were: density 3% low and 4% (32 cases, and 1 with no value); Young's modulus 14% low and 20% (32 cases); index 7% high and 11% (18 cases); dielectric constant κ 4% high and 24% (8 cases, and 2 with no value); Tauc gap 22% low and 29% (27 cases). Over amorphous materials of all sorts, they were 1% high and 2% for 50 bond lengths, and 1% high and 13% for 53 coordination numbers. Between like materials the Tauc gap did no better than predicting no change. There were too few cases to judge dielectric constant κ. No formation energy or thermal conductivity was compared. The check didn't have the cap on the spectrum, or our DFT code's relaxation, spectra and levels, so the errors with those are untested.", "properties": {"density": {"bar": "met", "least_change_taken_as_resolved": "10%"}, "Young's modulus": {"bar": "missed, with an error in a change of 20%, against a bar of 13% and 44% for predicting no change", "least_change_taken_as_resolved": "22%"}, "refractive index": {"bar": "missed, with an error in a change of 11%, against a bar of 3.5% and 22% for predicting no change", "least_change_taken_as_resolved": "13%"}, "mean bond length": {"bar": "missed, with an error in a change of 2.7% among films, against a bar of 2% and 22% for predicting no change", "least_change_taken_as_resolved": "4%"}, "mean coordination number": {"bar": "missed, with an error in a change of 13% (15% among films), against a bar of 10% and 69% for predicting no change", "least_change_taken_as_resolved": "17%"}}, "failed": {"Tauc gap, between like materials": "an error in a change of 29%, against a bar of 9% and 24% for predicting no change"}}, "caution": "Some of these results are doubtful; see the notes after them.", "density_g_per_cm3": {"mean": 5.741, "standard_error": 0.039, "cells": 5}, "youngs_modulus_gpa": null, "refractive_index": {"mean": 4.781, "standard_error": 0.093, "cells": 5}, "tauc_gap_ev": {"mean": 0.659, "standard_error": 0.043, "cells": 5}, "mean_coordination": {"mean": 2.624, "standard_error": 0.027, "cells": 5}, "mean_bond_length_angstrom": {"mean": 2.827, "standard_error": 0.006, "cells": 5}, "formation_energy_ev_per_atom": {"mean": -0.035, "standard_error": 0.003, "cells": 5}, "reuss_lower_bound_on_youngs_modulus_gpa": null, "neighbours": {"Sb": {"Sb": {"number": 0.875, "median_distance_angstrom": 2.917}, "Se": {"number": 0.746, "median_distance_angstrom": 2.66}, "Te": {"number": 1.546, "median_distance_angstrom": 2.882}}, "Se": {"Sb": {"number": 2.106, "median_distance_angstrom": 2.66}}, "Te": {"Sb": {"number": 2.12, "median_distance_angstrom": 2.882}}}, "spectrum": {"note": "Near and below the gap it includes the defect states that so fast a quench leaves. There one cell's transition can dominate, and so coarse a mesh can exaggerate it.", "photon_energy_ev": [0.2, 0.7, 1.2, 1.7, 2.2, 2.7, 3.2, 3.7], "epsilon_2": [0.0, 3.665, 9.236, 16.407, 20.715, 21.124, 18.653, 15.213]}, "each_cells_hse06_gap_between_levels_at_gamma_ev": [0.678, 0.625, 0.712, 0.663, 0.899], "hse06_shift_of_the_spectrum_ev": 0.253, "each_cells_refractive_index": [4.859, 4.969, 4.841, 4.809, 4.408], "notes_on_the_results": {"why_null": "Values of youngs_modulus_gpa and reuss_lower_bound_on_youngs_modulus_gpa that aren't known to be sound are left out.", "remarks": ["3 of the 6 melts showed Bragg peaks at first, and ended amorphous only when cooled again, faster.", "1 of the 6 melts ended with crystallites or stacked layers, and is left out.", "Cell 1 gave no response to a field. As VASP had left it, its Born charges missed their sum rule by over 0.1 e an atom, as a stalled run's can, and it is left out.", "Cell 2 gave no response to a field. As VASP had left it, its gap in r²SCAN is under 0.25 eV on the spectrum's finer mesh, which is too narrow for a finite field, and its response is left out.", "Cell 3 gave no response to a field. As VASP had left it, its gap in r²SCAN is under 0.25 eV on the spectrum's finer mesh, which is too narrow for a finite field, and its response is left out.", "HSE06's highest filled and lowest empty levels at Γ may be a defect's.", "HSE06's shift is how much further apart it puts the six levels on each side of the gap, on average, than r²SCAN does.", "Tauc's line is fitted to the cells' mean r²SCAN spectrum of independent electrons, raised by HSE06's shift, where α is 100,000 to 400,000 cm⁻¹.", "The cells that have a spectrum have a mean density of 5.741 g/cm³.", "These cells' mean spectrum absorbs at the index's wavelength (α is about 40,000 cm⁻¹, before any cap), so that figure is the real part.", "The index depends on the place and the shape of its cut. With a linear ramp from 0.2 eV below the cut to 0.2 eV above it, in place of the cap, it would be 4.804."]}, "run_times": ["melt and quench on a learned NEP in LAMMPS, and an anneal on PET-MAD-S 1.6, 6 runs (100 atoms): 868 to 1,417 s each on 4 vCPUs (AMD EPYC, Intel Xeon).", "r²SCAN+rVV10 relaxation in our DFT code, 5 runs (100 atoms): 87 to 164 s each on 8 vCPUs (AMD EPYC, Intel Xeon).", "r²SCAN optical spectrum and HSE06 levels in our DFT code, 5 runs (100 atoms): 137 to 158 s each on 16 vCPUs (AMD EPYC)."]}